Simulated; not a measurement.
{"formula": "Cs2Cu3ZnF12", "space_group": "R-3m", "property": "electric field gradients and quadrupole couplings", "method": {"name": "r²SCAN", "program": "dft", "known_error": "In our tests on 74 crystals, none a known magnet or with a U, 83 quadrupole couplings lay typically 10% from the measured ones, but small ones can be far off, and in four salts with nearly degenerate d orbitals Fe's Mössbauer splittings were mostly 1.6 to 3 times too large."}, "notes": ["The gradients are for atoms at rest. Vzz is the tensor's principal value of largest size. A coupling is the size of eQVzz/h, for the isotope's tabulated quadrupole moment Q (Stone, IAEA, INDC(NDS)-0833, 2021). A site's number counts its element's sites in the structure's order.", "The remaining notes are on the crystal's structure and ground state.", "Without a U, r²SCAN can turn an insulating oxide or halide with moments into a metal.", "r²SCAN can give a metal moments that are too large, or that the real one lacks, and can choose the wrong order."], "caution": "Some of these results are doubtful; see the notes after them.", "structure": {"cell": {"a": 7.265, "c": 17.558}, "sites": [["Cs", "6c", 0, 0, 0.3762], ["Cu", "9d", 0.5, 0, 0.5], ["Zn", "3a", 0, 0, 0], ["F", "18h", 0.1279, 0.8721, 0.1861], ["F", "18h", 0.1343, 0.8657, 0.938]], "relaxed_in": "r²SCAN", "starting_structure": "a guess, made by putting other elements into another crystal's structure, and relaxing or resizing it with learned potentials"}, "values": {"sites": {"Cs": {"Vzz_1e21_V_per_m2": -0.89, "asymmetry": 0.01, "isotope": "133Cs", "quadrupole_coupling_size_MHz": 0.074, "highest_NQR_line_MHz": 0.016}, "Cu": {"Vzz_1e21_V_per_m2": -9.37, "asymmetry": 0.09, "Vzz_axis": "towards a neighbouring F", "isotope": "63Cu", "quadrupole_coupling_size_MHz": 49.8, "highest_NQR_line_MHz": 25.0}, "Zn": {"Vzz_1e21_V_per_m2": 0.47, "asymmetry": 0.46, "isotope": "67Zn", "quadrupole_coupling_size_MHz": 1.39, "highest_NQR_line_MHz": 0.402}, "F1": {"Vzz_1e21_V_per_m2": 15.7, "asymmetry": 0.28}, "F2": {"Vzz_1e21_V_per_m2": 13.4, "asymmetry": 0.29}}}, "ground_state": {"method": "r²SCAN", "program": "dft", "energy_above_hull_meV_per_atom": 0, "magnetic_order": "ferrimagnetic", "kind_of_order_is_decided_in_this_method": false}, "notes_on_the_results": {"notes": ["At Cu, a coarser mesh of k-points changes the gradient by 8%.", "Among the atoms of Cu, Vzz lies along 3 different directions.", "By Löwdin's projections, Cu's d orbitals hold 8.89 electrons, and dxy + dx²−y² − (dxz + dyz)/2 − dz² is −0.24, with z along the axis of Vzz. These counts move charge from anions to cations, so they compare only between sites with like neighbours, and to about 0.03 electron. A positive imbalance makes Vzz more positive, but uneven p orbitals, which aren't counted, often outweigh it.", "At Cs, Zn, F1 and F2, a coarser mesh of k-points may change the gradient by up to a quarter, or by 0.04 × 10²¹ V/m² where it is small.", "The gradients are those of the magnetic state, whose order, uneven filling of the orbitals or slight distortion can give a site a gradient or an asymmetry that the structure's symmetry forbids. Where it makes a site's atoms differ, the largest is given. Vzz runs from −9.37 to +4.61 at Cu, from +15.0 to +15.7 at F1 and from +12.6 to +13.4 at F2. An NQR line leaves out the hyperfine field of that order, which would split it.", "The remaining notes are on the crystal's structure and ground state.", "The crystal's relaxation began in space group R-3 with 18 atoms in the primitive cell, and ended within 0.03 Å of the higher symmetry of space group R-3m.", "The magnetic order is undecided, since the lowest states are too close to rank with confidence.", "In its magnetic order, a distortion strains the crystal by up to 1.0% and shifts atoms by up to 0.02 Å, which is averaged out in the structure that is given.", "The ground state's Fermi level lies about 0.4 eV above a gap of about 0.4 eV, with 1 electron between them for every 18 atoms."]}, "run_times": {"this_property": ["r²SCAN single point with electric field gradients, 2 runs (18 atoms, spin-polarised): 3.1 min (7×7×7 k-mesh) and 8.5 min (9×9×9 k-mesh) on 16 vCPUs (Intel Xeon).", "r²SCAN single point (18 atoms, 400 k-points, spin-polarised): 2.1 min on 16 vCPUs (AMD EPYC).", "Together these used 3.6 vCPU-hours."]}}